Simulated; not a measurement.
{"formula": "CsYTe3O8", "space_group": "R-3", "property": "each d shell's own U and V, and the gap and moments with them", "method": {"name": "linear response for U and V in r²SCAN, starting from the crystal as relaxed in r²SCAN", "program": "dft", "settings": {"element": "Y"}, "run_in": "r²SCAN+U+V", "as_run": ["The DFT code calculated U and V by linear response in r²SCAN, without spin and with no atom moved, and repeated that until they were self-consistent."], "by_quantity": ["band gap: r²SCAN with its own U and V"], "in_general": "U, the repulsion within a d shell, and V, that with the ligands' p shells, come from their occupations' response to shifted levels, self-consistently in r²SCAN, on the ground state's structure and magnetic order. A U belongs to its functional and orbitals, here the 2+ ions'. Gaps missed measured ones by 0.4 eV on average in chlorides, bromides and chalcogenides, and 1 in oxides. MnF₂'s is over 3 eV too narrow. The DFT code calculates the states, their responses and each U and V. Our own scripts take means, gaps and orbitals' shares from its outputs, and the middle of any V that it gives only as a range.", "caveats": ["U and V are calculated, but the orbitals on which they act were chosen here partly for giving gaps nearer to some measured ones, perhaps including this crystal's."]}, "notes": ["The DFT code calculated U and V by linear response in r²SCAN, without spin and with no atom moved, and repeated that until they were self-consistent."], "values": {"mean_U_by_linear_response_in_r²SCAN_in_eV": 3.24, "mean_V_to_the_ligands_by_linear_response_in_r²SCAN_in_eV": 1.16, "band_gap_by_r²SCAN+U+V_in_eV": 3.86, "band_gap_by_r²SCAN+U_with_its_own_U_and_no_V_in_eV": 3.87, "largest_moment_of_an_atom_by_r²SCAN+U+V_in_μB": 0}, "structure": {"cell": {"a": 7.341, "c": 29.149}, "sites": [["Cs", "6c", 0, 0, 0.1422], ["Y", "3a", 0, 0, 0], ["Y", "3b", 0, 0, 0.5], ["Te", "18f", 0.0011, 0.4972, 0.9402], ["O", "6c", 0, 0, 0.261], ["O", "6c", 0, 0, 0.383], ["O", "18f", 0.0062, 0.2486, 0.9515], ["O", "18f", 0.0413, 0.5244, 0.1227]], "relaxed_in": "r²SCAN", "starting_structure": "a measured one from the Crystallography Open Database"}, "notes_on_the_results": {"notes": ["U: Y1 3.26 and Y2 3.23 eV. V: Y–O 1.16 eV at 2.26 to 2.29 Å.", "Raising the d levels of one Y atom drives electrons out of its shell at 0.146 per eV with the potential held, and at 0.107 once the other electrons have responded, on average over the Y atoms. U is roughly the difference of those two rates' reciprocals.", "Occupations of the natural d orbitals, out of 1: Y1, 1.08 electrons, 0.16 × 2, 0.07 × 3 of each spin; Y2, 1.13 electrons, 0.17 × 2, 0.07 × 3 of each spin.", "Band gap: U and V give 3.86 eV, the same U alone gives 3.87 eV, and plain r²SCAN gives 3.84 eV.", "Within 0.3 eV of the k-mesh's band edges, the valence band is 65% O p, 16% Te p and 19% other orbitals, and the conduction band 56% Te p, 24% O p, 3% Y d and 17% other orbitals. Here d is counted on the 2+ ions' orbitals, and the other orbitals are all the rest, such as s bands and the other cations' empty shells."]}, "run_times": {"this_calculation": ["r²SCAN+U+V self-consistent Hubbard parameters by DFPT with ground states and bands (26 atoms, 4 k-points, 4-point q-mesh): 15 min on 16 vCPUs (Intel Xeon)."]}}